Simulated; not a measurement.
{"title": "Ir dissolved in HfN", "series": ["Guests in HfN, between the sites", "Guests in HfN, on the Hf site", "Guests in HfN, on the N site", "Ir in conducting nitrides, between the sites", "Ir in conducting nitrides, on a metal's site", "Ir in conducting nitrides, on a non-metal's site"], "method": "Plane-wave PAW DFT in our DFT code, in a neutral periodic cell of the ideal crystal, of fixed size, at 0 K, with no zero-point energy or spin–orbit coupling. The learned potential PET-OMat-S 1.0 proposed starting structures, and gives none of the values. r²SCAN relaxed them with quicker settings: a 2×2×2 k-mesh, a smearing of 0.2 eV, coarser grids, larger cores for a host's late metals, and plane waves that fade out around 390 eV. r²SCAN's energies are single points at those structures, on a 6×6×6 mesh (interpolated from a coarser one) with that cutoff at 570 eV and a search for lower electronic and magnetic states, and are extrapolated from a smearing of 0.1 eV to none. PBEsol, RPBE and optB86b-vdW gave single points on the coarse mesh, with spin only where r²SCAN has moments and with those structures stretched to each one's own lattice, and take r²SCAN's correction for the mesh.", "definitions": "A solution energy is that of putting one guest atom in the crystal, and is positive where that costs energy. The guest comes from face-centred cubic Ir. A removed host atom goes to a reservoir at either of two limits. Each is where the host meets that pure element (hexagonal close-packed Hf; N₂ gas) or, if that comes first, where the other element's vacancies cost nothing. Each method has its own limits, which are named as in r²SCAN. These are outer bounds, which ignore antisites, the host's other compounds and any that the guest would form. A relaxation volume is by how much the defect would swell a free crystal, from the cell's pressure. The strain energy is roughly what that swelling would take off the solution energy, and hasn't been taken off. A route's highest saddle includes the making of any vacancy, and so is its activation energy in equilibrium, along its easiest direction. Routes and sites that aren't listed aren't compared, and may be lower.", "known_errors": "These solution energies haven't been checked against measurements. Interstitials' barriers in compounds haven't been checked against measurements. In compounds, activation energies were on average 51% off the measured ones, and 9 of 10 were too high. That misses our mark for the values. In tests, a final mesh 1.6 times as dense moved 9 solution energies by 0.03 eV on average (0.9% of their size, and 0.06 eV at most). Cells of twice the size moved 15 solution energies by 0.05 eV on average (1.4% of their size, and 0.19 eV at most). VASP in our DFT code's place moved 9 solution energies by 0.01 eV on average (0.3% of their size, and 0.03 eV at most).", "host": {"name": "HfN", "structure": "rock salt", "space_group": "Fm-3m (225)", "r²SCAN lattice constants, Å": [4.526, 4.526, 4.526], "r²SCAN bulk modulus, GPa": 282, "supercell": "128 sites, at least 12.8 Å from their images", "formation energy, eV per atom": {"r²SCAN": -1.88, "PBEsol": -1.88, "RPBE": -1.46, "optB86b-vdW": -1.88}, "r²SCAN mean Bader charges, e": {"Hf": 2.02, "N": -2.02}, "r²SCAN chemical potentials, in eV from the pure elements'": {"Hf-rich (where N vacancies cost nothing)": {"Hf": -0.43, "N": -3.33}, "N-rich (where Hf vacancies cost nothing)": {"Hf": -1.31, "N": -2.44}}}, "sites": {"on the Hf site": {"solution energy, eV": {"against pure Hf": {"r²SCAN": 4.71, "PBEsol": 5.43, "RPBE": 4.47, "optB86b-vdW": 5.12}, "Hf-rich (where N vacancies cost nothing)": {"r²SCAN": 4.28, "PBEsol": 5.08, "RPBE": 4.1, "optB86b-vdW": 4.8}, "N-rich (where Hf vacancies cost nothing)": {"r²SCAN": 3.4, "PBEsol": 3.18, "RPBE": 3.33, "optB86b-vdW": 3.14}}, "agreement": "r²SCAN, PBEsol, RPBE and optB86b-vdW put its value against pure Hf from 4.47 to 5.43 eV, a spread of 20% of r²SCAN's value.", "in r²SCAN": {"guest's nearest atoms' distances, Å": {"N": [2.03, 2.04, 2.58, 2.58], "Hf": [2.52]}, "guest's Bader charge, e": -0.27, "guest's Bader volume, Å³": 17.3, "guest's moment, μB": 0.0, "relaxation volume, Å³": 6.1, "those distances in the perfect crystal, Å": {"N": [2.26, 2.26, 2.26, 2.26, 2.26, 2.26]}, "guest's distance from the site, Å": 0.81, "largest move of a host atom, Å": 0.26, "strain energy of the fixed cell, eV": 0.02, "atoms around the guest (x y z from it, Å)": "N -1.92 -0.68 -0.01; N 0.69 1.92 0.00; Hf -1.78 1.78 0.00; N 0.63 -0.62 2.42; N 0.63 -0.63 -2.43; Hf -1.63 -0.55 2.22; Hf -1.63 -0.55 -2.22; Hf 0.56 1.64 2.22; Hf 0.56 1.64 -2.22; N 2.97 -0.61 0.00; N 0.61 -2.97 0.00; Hf -1.62 -2.83 0.00; Hf 2.84 1.62 0.00; N -1.72 1.72 2.28; N -1.71 1.72 -2.28"}}, "on the N site": {"solution energy, eV": {"against pure N": {"r²SCAN": 6.59, "PBEsol": 6.96, "RPBE": 5.74, "optB86b-vdW": 6.72}, "Hf-rich (where N vacancies cost nothing)": {"r²SCAN": 3.26, "PBEsol": 3.56, "RPBE": 3.19, "optB86b-vdW": 3.28}, "N-rich (where Hf vacancies cost nothing)": {"r²SCAN": 4.14, "PBEsol": 5.46, "RPBE": 3.96, "optB86b-vdW": 4.94}}, "agreement": "r²SCAN, PBEsol, RPBE and optB86b-vdW put its value against pure N from 5.74 to 6.96 eV, a spread of 19% of r²SCAN's value.", "in r²SCAN": {"guest's nearest atoms' distances, Å": {"Hf": [2.45, 2.45, 2.45, 2.45, 2.45, 2.45]}, "guest's Bader charge, e": -2.1, "guest's Bader volume, Å³": 21.1, "guest's moment, μB": 0.0, "relaxation volume, Å³": 17.6, "those distances in the perfect crystal, Å": {"Hf": [2.26, 2.26, 2.26, 2.26, 2.26, 2.26]}, "guest's distance from the site, Å": 0.0, "largest move of a host atom, Å": 0.19, "strain energy of the fixed cell, eV": 0.18, "atoms around the guest (x y z from it, Å)": "Hf 0.00 -2.45 0.00; Hf 0.00 2.45 0.00; Hf 0.00 0.00 2.45; Hf 2.45 0.00 0.00; Hf -2.45 0.00 0.00; Hf 0.00 0.00 -2.45; N 2.30 2.30 0.00; N 0.00 2.30 2.30; N 2.30 0.00 2.30; N -2.30 0.00 -2.30; N -2.30 -2.30 0.00; N 0.00 -2.30 -2.30; N -2.30 2.30 0.00; N -2.30 0.00 2.30; N 0.00 -2.30 2.30; N 0.00 2.30 -2.30; N 2.30 -2.30 0.00; N 2.30 0.00 -2.30"}}, "added, as an interstitial": {"solution energy, eV": {"r²SCAN": 8.84, "PBEsol": 9.42, "RPBE": 8.41, "optB86b-vdW": 9.06}, "agreement": "r²SCAN, PBEsol, RPBE and optB86b-vdW put it from 8.41 to 9.42 eV, a spread of 11% of r²SCAN's value.", "in r²SCAN": {"form": "The guest is on a site of N, 0.11 Å from its centre. An atom of N lies off the sites, 1.97 Å from the guest.", "guest's nearest atoms' distances, Å": {"N": [1.97], "Hf": [2.4, 2.4, 2.4, 2.54, 2.54, 2.54]}, "guest's Bader charge, e": -1.64, "guest's Bader volume, Å³": 19.5, "guest's moment, μB": 0.0, "relaxation volume, Å³": 28.5, "atoms around the guest (x y z from it, Å)": "N 1.13 -1.14 1.13; Hf -2.40 -0.05 0.05; Hf 0.05 -0.05 -2.40; Hf 0.05 2.40 0.05; Hf 2.54 -0.06 0.06; Hf 0.06 -0.06 2.54; Hf 0.05 -2.54 0.05; N 0.07 2.28 -2.27; N -2.27 2.28 0.07; N -2.28 -0.07 -2.28; N -2.22 -2.37 0.07; N 0.07 -2.37 -2.22; N 0.06 2.23 2.37; N 2.37 2.23 0.06; N -2.23 -0.06 2.37; N 2.37 -0.06 -2.23", "strain energy of the fixed cell, eV": 0.48}}}, "compared": {"Hf-rich (where N vacancies cost nothing)": {"lowest of these sites": {"r²SCAN": "N site", "PBEsol": "N site", "RPBE": "N site", "optB86b-vdW": "N site"}, "each route's highest saddle over the guest on its lowest site, or in a pair with a vacancy where that lies lower, eV": {"as an interstitial": {"r²SCAN": 7.22, "PBEsol": 7.19, "RPBE": 6.78, "optB86b-vdW": 7.22}, "by Hf vacancies": {"r²SCAN": 4.68, "PBEsol": 6.26, "RPBE": 4.18, "optB86b-vdW": 5.95}, "by N vacancies": {"r²SCAN": 3.23, "PBEsol": 3.43, "RPBE": 2.95, "optB86b-vdW": 3.31}}, "such a pair's depth under the lowest site, with its vacancy paid for and with no clusters, eV": {"on N sites": {"r²SCAN": 0.02, "PBEsol": 0.05, "RPBE": 0.02, "optB86b-vdW": 0.03}}, "lowest of these routes": {"r²SCAN": "by N vacancies", "PBEsol": "by N vacancies", "RPBE": "by N vacancies", "optB86b-vdW": "by N vacancies"}}, "N-rich (where Hf vacancies cost nothing)": {"lowest of these sites": {"r²SCAN": "Hf site", "PBEsol": "Hf site", "RPBE": "Hf site", "optB86b-vdW": "Hf site"}, "each route's highest saddle over the guest on its lowest site, or in a pair with a vacancy where that lies lower, eV": {"as an interstitial": {"r²SCAN": 7.14, "PBEsol": 7.61, "RPBE": 6.7, "optB86b-vdW": 7.43}, "by Hf vacancies": {"r²SCAN": 2.83, "PBEsol": 2.88, "RPBE": 2.57, "optB86b-vdW": 2.83}, "by N vacancies": {"r²SCAN": 4.91, "PBEsol": 7.64, "RPBE": 4.4, "optB86b-vdW": 6.84}}, "such a pair's depth under the lowest site, with its vacancy paid for and with no clusters, eV": {"on Hf sites": {"r²SCAN": 0.07, "PBEsol": 0.09, "RPBE": 0.08, "optB86b-vdW": 0.1}}, "lowest of these routes": {"r²SCAN": "by Hf vacancies", "PBEsol": "by Hf vacancies", "RPBE": "by Hf vacancies", "optB86b-vdW": "by Hf vacancies"}}}, "run_times": ["r²SCAN relaxation of the perfect supercell, in our DFT code (128 atoms): 129 s on 16 vCPUs (AMD EPYC).", "r²SCAN single points at the full cutoff, on the fine mesh with a search for lower electronic states, and on the coarse mesh, in our DFT code, 7 runs (128 to 129 atoms): 53 to 68 s each on one H100.", "single points in PBEsol, RPBE, optB86b-vdW, in our DFT code (128 atoms): 234 s on 8 vCPUs (AMD EPYC).", "relaxations of a reference crystal or molecule in each functional, in our DFT code, 8 runs (1 to 2 atoms): 7 to 40 s each on 8 vCPUs (AMD EPYC, Intel Xeon).", "a search for single sites' forms with the learned potential PET-OMat-S 1.0, which only proposes structures, 2 runs (128 atoms): 121 to 148 s each on 4 vCPUs (AMD EPYC).", "r²SCAN relaxations of one site, in our DFT code, 2 runs (128 atoms): 429 to 476 s each on 8 vCPUs (AMD EPYC 9755).", "single points in PBEsol, RPBE, optB86b-vdW, in our DFT code, 3 runs (128 to 129 atoms): 13 to 43 s each on one H100.", "a search for forms and paths with the learned potential PET-OMat-S 1.0, which only proposes structures (129 atoms): 1,428 s on 8 vCPUs (AMD EPYC).", "a stretch of the search for the lowest path, which is many r²SCAN relaxations and elastic bands, in our DFT code (129 atoms): 216 s on one H100."]}